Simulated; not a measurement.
{"formula": "Ba4Pd2Ag", "space_group": "Cm", "property": "Bader charges", "method": {"name": "r²SCAN, with Bader's analysis of the density", "program": "our DFT code", "known_error": "In our tests on over 100 crystals, our DFT code's and VASP's mean charges of an element differed by 0.01 e in the median, and by about 0.3 e at most, in perchlorates, where our DFT code's match a calculation with all the electrons."}, "notes": ["Sites are numbered by element in the order of the structure's list, and are given only where an element's atoms differ by 0.05 e or more.", "A Bader charge is not an oxidation state: in a salt it's usually smaller, and in an alloy it also counts how the atoms share the space.", "Our own script averages the atoms' charges, and gives any maximum of the density on a bond between two like atoms of a non-metal or metalloid to those atoms.", "Electrons between the atoms, as in an electride, count as an atom's unless the density has a maximum there."], "values": {"mean_charges_e": {"Ba": 1.02, "Pd": -1.46, "Ag": -1.17}, "charges_of_unlike_sites_e": {"Ba1": 1.01, "Ba2": 0.95, "Ba3": 1.05, "Ba4": 1.01, "Ba5": 1.11, "Ba6": 0.96, "Pd1": -1.66, "Pd2": -1.31, "Pd3": -1.43, "Ag1": -1.37, "Ag2": -0.96}, "mean_basin_volumes_Å3": {"Ba": 35.8, "Pd": 38.2, "Ag": 42.0}}, "structure": {"cell": {"a": 12.941, "b": 9.84, "c": 8.676, "beta": 108.76}, "sites": [["Ba", "2a", 0, 0, 0], ["Ba", "2a", 0.0071, 0, 0.5172], ["Ba", "2a", 0.488, 0, 0.9952], ["Ba", "2a", 0.5, 0, 0.5156], ["Ba", "4b", 0.2262, 0.2383, 0.8691], ["Ba", "4b", 0.2457, 0.2353, 0.3777], ["Pd", "2a", 0.2747, 0, 0.1415], ["Pd", "2a", 0.2889, 0, 0.6513], ["Pd", "4b", 0.442, 0.2543, 0.725], ["Ag", "2a", 0.7808, 0, 0.1481], ["Ag", "2a", 0.7927, 0, 0.6523]], "relaxed_in": "r²SCAN", "starting_structure": "a calculated one from the Alexandria database"}, "ground_state": {"method": "r²SCAN", "program": "our DFT code", "energy_above_hull_meV_per_atom": 23, "magnetic_order": "none"}, "run_times": {"this_property": ["Our DFT code, r²SCAN single point with Bader charges (14 atoms, 180 k-points): 68 s on 16 vCPUs (Intel Xeon)."]}}